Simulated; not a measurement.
{"formula": "InN", "space_group": "P6_3mc", "property": "the elastic constants, and the bulk, shear and Young's moduli, in a hybrid", "method": {"name": "small strains in a hybrid, starting from the crystal as relaxed in r²SCAN0", "program": "dft", "run_in": "r²SCAN0", "as_run": ["The DFT code strained the relaxed crystal in r²SCAN0. Its stresses aren't corrected for its coarse k-mesh, since r²SCAN's gap is so narrow that a strain may close it."], "in_general": "The crystal is strained slightly along each independent direction, in the hybrid that relaxed it and its own magnetic order. Each cell's atoms are relaxed on a coarse k-mesh, and r²SCAN's change of stress on a fine one corrects for that, except in a magnetic or correlated insulator, or where a strain nearly closes r²SCAN's gap. The moduli are Hill's means at 0 K. The DFT code relaxes the crystal and each strained cell's atoms, and gives the stresses. Our own scripts combine them and fit the constants."}, "caution": "Some of these results are doubtful; see the notes after them.", "values": {"bulk_modulus_in_GPa": 155, "shear_modulus_in_GPa": 63, "Young's_modulus_in_GPa": 167}, "structure": {"cell": {"a": 3.522, "c": 5.671}, "sites": [["In", "2b", "1/3", "2/3", 0], ["N", "2b", "1/3", "2/3", 0.3799]], "relaxed_in": "r²SCAN0", "starting_structure": "a measured one from the Crystallography Open Database"}, "notes_on_the_results": {"notes": ["The DFT code strained the relaxed crystal in r²SCAN0. Its stresses aren't corrected for its coarse k-mesh, since r²SCAN's gap is so narrow that a strain may close it.", "Elastic constants in GPa (atoms relaxed under strains of about 1%, x along a and y in the plane of a and b): C₁₁ = 249, C₁₂ = 122, C₁₃ = 102, C₃₃ = 250, C₄₄ = 57.5.", "A polycrystal, by Hill's mean: bulk modulus 155 GPa, shear modulus 63.4 GPa, Young's modulus 167 GPa, Poisson's ratio 0.32."]}, "run_times": {"this_calculation": ["r²SCAN0 relaxation in a fixed cell for the elastic constants, 5 runs (4 atoms, 144 k-points): from 15 s (2 steps) to 55 s (5 steps) on 16 vCPUs (AMD EPYC), summing to 2.7 min."]}}